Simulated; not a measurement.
{"formula": "C10H4F2O2S", "space_group": "Pnma", "property": "band gap", "method": {"name": "HSE06, without phonons or spin–orbit coupling, but for the values that name the coupling", "program": "dft", "known_error": "In our tests on crystals of molecules or rare-gas atoms, HSE06's gap was 2 to 4.6 eV narrower than our G₀W₀'s and 3.8 narrower than one measured band gap, though 0.3 above one edge of absorption."}, "notes": ["Coordinates of k are in the reciprocal axes of the conventional cell."], "structure": {"cell": {"a": 19.739, "b": 11.493, "c": 3.65}, "sites": [["C", "8d", 0.0092, 0.1894, 0.1897], ["C", "8d", 0.0652, 0.1314, 0.3216], ["C", "8d", 0.1217, 0.1894, 0.4567], ["C", "8d", 0.2105, 0.6416, 0.3071], ["C", "8d", 0.2297, 0.1885, 0.694], ["H", "8d", 0.0337, 0.6405, 0.9117], ["H", "8d", 0.1968, 0.5512, 0.3343], ["O", "8d", 0.1743, 0.124, 0.5891], ["S", "4c", 0.3456, 0.25, 0.9144], ["F", "8d", 0.067, 0.0141, 0.3256]], "relaxed_in": "r²SCAN+rVV10", "starting_structure": "a measured one from the Crystallography Open Database"}, "values": {"band_gap_eV": 4.33, "gap_type": "indirect", "valence_top_at": "Γ", "conduction_bottom_at": "zone-boundary point k = (0, 0, 0.5)", "least_direct_gap_eV": 4.6, "least_direct_gap_at": "Γ", "band_gap_with_spin_orbit_eV": 4.33}, "ground_state": {"method": "r²SCAN+rVV10", "program": "dft", "energy_above_hull_meV_per_atom": 377, "band_gap_eV": 3.49, "magnetic_order": "none"}, "notes_on_the_results": {"notes": ["Spin–orbit coupling doesn't change the gap in r²SCAN on this structure, and so is taken not to change HSE06's."]}, "run_times": {"this_property": ["HSE06 single point with band energies (76 atoms, 10 k-points, bands at 8 k-points): 74 s on 32 vCPUs (Intel Xeon).", "r²SCAN single point, 2 runs (76 atoms): 14 s (12 k-points) and 30 s (60 k-points) on 16 vCPUs (Intel Xeon).", "r²SCAN single point with band energies, 3 runs (76 atoms, 12 k-points): from 15 s (bands at 6 k-points) to 31 s (bands at 16 k-points) on 16 vCPUs, summing to 63 s.", "r²SCAN+SOC single point with band energies (76 atoms, 12 k-points, with a search for the band edges over many further k-points): 61 s on 16 vCPUs (Intel Xeon).", "Together these used 84 vCPU-minutes.", "Of these, the runs added for a study of the band edges with spin–orbit coupling (methods run: r²SCAN, r²SCAN+SOC) used 45 vCPU-minutes.", "A calculation may also rest on runs that weren't added for it."]}}